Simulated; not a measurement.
{"formula": "CaCo3Si2", "space_group": "P6/mmm", "property": "orbital make-up of the electronic states", "method": {"name": "r²SCAN, with Löwdin's projections of the states", "program": "our DFT code", "known_error": "In our tests on 61 crystals, our DFT code and VASP agreed within 0.05 eV on a centre and 1 point on a share nine times in ten, but another choice of orbitals often changes a share by 10 to 60% of itself, and typically moves a centre by 0.1 eV, or by 0.3 for an early metal's d and 0.7 for a metal's p."}, "notes": ["Our DFT code projects the states on free atoms' orbitals, made orthogonal by Löwdin's method, and our own script averages over energy, so counts and shares are approximate.", "A shell's centre is the mean energy of the middle 80% of its filled states, over all its element's atoms, and its marks are the means around their 10% and 90% points. Its count includes its share of the bonds, so a formally empty shell has one too.", "Energies are from the Fermi level, and states are counted down to −12 eV, or −17 for Si 3p. A shell may have gaps between its marks, so its centre is a mean and needn't be a level. Weight in a distant band can pull a mark far out, and the centre too.", "Densities of states are of both spins, and are converged to about 5%, except beside narrow peaks and in dips. Those at the Fermi level are averaged over about 0.1 eV, so beside a steep edge they take in its tail.", "The rest of the states lies in shells that aren't named, such as most elements' outer s, or in no orbital, as between the atoms. Most metals' empty p shells aren't projected on, so their neighbours' counts and shares take in part of that weight.", "The empty d shell of Ca is projected on for the shares, and not for the counts.", "The d shell of Ca is wide enough to take in part of the neighbours' states, so its weight at the Fermi level can be too high.", "The remaining notes are on the crystal's structure and ground state.", "r²SCAN puts the magnetic metals Cr, Fe and Co too low in energy beside many of their compounds, so one that has been made can seem unstable, most of all where that element is among its competing phases.", "r²SCAN can give a metal moments that are too large, or that the real one lacks, and can choose the wrong order."], "caution": "The crystal's structure or ground state is in some doubt; see the notes after the results.", "structure": {"cell": {"a": 5.172, "c": 3.512}, "sites": [["Ca", "1a", 0, 0, 0], ["Co", "3g", 0.5, 0, 0.5], ["Si", "2c", "1/3", "2/3", 0]], "relaxed_in": "r²SCAN", "starting_structure": "a calculated one from the Alexandria database"}, "values": {"filled_shells": {"Co 3d": {"electrons_per_atom": 8.0, "centre_eV": -1.78, "lower_mark_eV": -3.9, "upper_mark_eV": -0.5}, "Si 3p": {"electrons_per_atom": 3.1, "centre_eV": -3.95, "lower_mark_eV": -6.8, "upper_mark_eV": -1.3}}, "states_at_the_fermi_level_per_eV_per_atom": 0.46, "mean_states_per_eV_per_atom_in_ranges_from_the_fermi_level": {"−1.5 to 0 eV": 1.39, "−0.3 to 0 eV": 0.7, "0 to 0.3 eV": 0.38, "0 to 1.5 eV": 0.49}, "shares_at_the_fermi_level_percent": {"Co 3d": 72, "Si 3p": 13, "Ca 3d": 6, "the rest": 10}, "states_at_the_fermi_level_per_eV_per_atom_of_its_element": {"Ca 3d": 0.15, "Co 3d": 0.66, "Si 3p": 0.18}}, "ground_state": {"method": "r²SCAN", "program": "our DFT code", "energy_above_hull_meV_per_atom": 86, "magnetic_order": "antiferromagnetic"}, "notes_on_the_results": {"notes": ["Within 1.5 eV of the Fermi level the density of states, per eV and atom and averaged over about 0.1 eV, is highest (1.85) at −0.80 eV. It stays above half of that from −2.68 to −0.28 eV, which reaches beyond those 1.5 eV. Within 1.5 eV of the Fermi level it is lowest (0.36) at +0.15 eV.", "The remaining notes are on the crystal's structure and ground state.", "In its magnetic order, a distortion strains the crystal by up to 0.9%, which is averaged out in the structure that is given."]}, "run_times": {"this_property": ["Our DFT code, r²SCAN single point with density of states, 2 runs (12 atoms, 320 k-points, 2,250-point k-mesh for the density of states, spin-polarised): 47 to 50 s each on 16 vCPUs (AMD EPYC).", "Of these, the runs added for the analysis of the shells (methods run: r²SCAN) used 13 vCPU-minutes.", "Of these, the runs added for the analysis of the Fermi level (methods run: r²SCAN) used 13 vCPU-minutes.", "A calculation may also rest on runs that weren't added for it."]}}